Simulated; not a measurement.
{"reaction": "AlMe3(AsH3) → AlMe3 + AsH3", "what": "Loss of AsH3 from (arsine)trimethylaluminium as a neutral molecule, in the gas", "ligands": {"Me": "methyl", "AsH3": "arsine"}, "about": "Each species is calculated as one uncharged molecule in vacuum, in its lowest form found, whatever its form in a real solid, liquid or vapour. Molecules are chosen to fill series, and some have never been made.", "series": ["Loss of AsH3 from MMe3(AsH3) as a neutral molecule, in the gas", "Loss of L from AlMe3L as a neutral molecule, in the gas", "Loss of AsH3 from Al(AsH3)Z3 as a neutral molecule, in the gas"], "method": {"program": "The DFT code, in Gaussian basis sets, with all electrons and scalar relativity (X2C).", "structures": "Shapes, conformers and spins were searched with the learned potential OrbMol-v2. The lowest few of each spin were then relaxed in PBE0-D3(BJ), which also gave the harmonic vibrations. That used x2c-TZVPPall on C and H, and the energies' basis on other atoms.", "energies": "Single points on those structures, each with a search for lower electronic states, in x2c-TZVPPall (quadruple zeta from K on) with added diffuse functions, and with no counterpoise correction. Open shells are unrestricted, and so is a singlet where that lowers it. Each species has the spin that is lowest in ωB97M-V, which is the main method. ωB97M(2) is a double hybrid.", "CCSD(T)": "On restricted Hartree–Fock orbitals, in x2c-TZVPPall, plus MP2's change on going to x2c-QZVPPall with added diffuse functions. Hf to Hg instead have cc-pwCVTZ-PP and cc-pwCVQZ-PP, with core potentials. The valence is correlated, with any shells just under it, and the rest is frozen. It isn't extrapolated to a complete basis.", "thermal_terms": "An ideal gas at 1 bar, of rigid rotors with PBE0-D3(BJ)'s unscaled harmonic vibrations. The entropy of modes under about 100 cm⁻¹ is damped by Grimme's formula. Only one conformer counts, so entropies and free energies of floppy molecules are rough. All the methods share these terms, and the spin–orbit shift.", "charges_and_bond_orders": "Intrinsic charges and spin populations come from the DFT code's own form of intrinsic atomic orbitals, and bond orders are Wiberg–Mayer indices in similar orbitals.", "spin_orbit_coupling": "Only degenerate radicals' first-order lowering is counted, from their PBE0 orbitals, or for a free atom from the DFT code's built-in PBE atom."}, "check_against_measurements": "On 25 measured binding enthalpies of neutral ligands (mostly CO on transition metals, and amines and ethers on group 13), ωB97M-V is off by a mean of 13 kJ/mol (12%), and misses the marks that were set beforehand. Its changes between like molecules are 52% off, and 23 of the 27 clear ones have the right sign. The other methods' mean errors are PBE0-D3(BJ) 14% (a miss), r²SCAN-D4 17% (a miss), ωB97M(2) 27% (a miss), CCSD(T) 9.9% on 18. CCSD(T)'s leaves out 2 cases with a free Cu atom or opposed spins, withheld by a rule made after this check showed that such values can be far off.", "check_of_the_search": "Of 139 random reactions that were searched again, with 2.5 times the effort and other random starts, 0 of 263 species and 2 of 32 saddles came out over 4 kJ/mol lower. The largest fall in a barrier was 41 kJ/mol (13%). The reaction enthalpies moved by a mean of 0.1 kJ/mol (0.04%). That leaves out 1 whose repeat hadn't ended.", "products_less_reactants": {"enthalpy_at_298_K_kJ_per_mol": {"ωB97M-V": 29.3, "PBE0-D3(BJ)": 36.6, "r²SCAN-D4": 32.5, "ωB97M(2)": 30.4, "CCSD(T)": 31.1}, "agreement": "The 5 values agree on its sign. They span 7 kJ/mol, or 25% of ωB97M-V's.", "its_parts_kJ_per_mol": {"ωB97M-V electronic energy": 35.8, "spin–orbit shift": 0.0, "PBE0-D3(BJ) zero-point energy": -7.1, "heating to 298 K": 0.7}, "PBE0-D3(BJ)_entropy_at_298_K_J_per_mol_K": 140, "ωB97M-V_Gibbs_energy_at_1_bar_kJ_per_mol": {"298 K": -12, "500 K": -41, "700 K": -69}, "D3(BJ)_dispersion's_part_of_PBE0's_value_kJ_per_mol": 12.0}, "the_broken_bond_in_PBE0-D3(BJ)": {"ligand": "AsH3", "distances_Å": {"Al–As": 2.713}, "bond_order": 0.43, "relaxed_force_constant_N_per_m": 33, "ligand's_intrinsic_charge_e": 0.25, "ligand's_Bader_charge_e": 0.03, "electronic_energy_to_part_the_unrelaxed_fragments_kJ_per_mol": 53, "their_relaxation_afterwards_kJ_per_mol": {"the rest": -7, "the ligand": -3}}, "ceilings_on_the_rate": {"method": "A rough ceiling, as no path was searched: the equilibrium constant, times the rate at which the two products would rejoin if every collision of hard spheres 5 Å across did so, and at most kT/h. A barrier to rejoining, a change of spin or the need to line up makes the real rate lower, perhaps by powers of ten. It's the forward rate alone, in the high-pressure limit, so a small molecule at a reactor's pressure can be far slower, and a surface far faster. The rates aren't checked against measurements, and an error of 10 kJ/mol changes one 8-fold at 300 °C. The methods share their entropies, whose error can be tenfold too, and isn't in the spread.", "200 °C": "In every method it's at the cap that kT/h sets, 10^13.0 per s, so the energies don't limit it.", "300 °C": "In every method it's at the cap that kT/h sets, 10^13.1 per s, so the energies don't limit it.", "400 °C": "In every method it's at the cap that kT/h sets, 10^13.1 per s, so the energies don't limit it."}, "species": [{"species": "AlMe3(AsH3)", "name": "(arsine)trimethylaluminium", "formula": "C3H12AlAs", "spin": "singlet", "starts_relaxed": {"by the learned potential": 32, "by DFT, until clearly higher": 2}, "in_PBE0-D3(BJ)": {"bonds_to_the_centre": [{"ligand": "Me", "count": 3, "distances_Å": {"Al–C": 1.973}, "bond_order": 0.8, "relaxed_force_constant_N_per_m": 211, "ligand's_intrinsic_charge_e": -0.41}, {"ligand": "AsH3", "count": 1, "distances_Å": {"Al–As": 2.713}, "bond_order": 0.43, "relaxed_force_constant_N_per_m": 33, "ligand's_intrinsic_charge_e": 0.25}], "angles_degrees": {"As–Al–C": [97], "C–Al–C": [119]}, "centre's_charge_e": {"intrinsic": 0.98, "Bader": 2.3}, "dipole_moment_D": 2.91, "highest_filled_level_eV": -7.14, "orbital_gap_eV": 6.45, "zero_point_energy_kJ_per_mol": 341.6, "entropy_at_298_K_J_per_mol_K": 439, "strongest_harmonic_infrared_bands_[cm⁻¹,km/mol]": [[701, 256], [741, 220], [1212, 90], [2248, 89], [2269, 101]], "atoms_Å": "Al 0.000 0.000 0.000; C 1.521 -0.972 -0.796; H 1.701 -1.899 -0.239; H 1.344 -1.263 -1.835; H 2.455 -0.403 -0.762; C -1.829 -0.628 -0.386; H -2.592 0.127 -0.175; H -2.066 -1.493 0.244; H -1.959 -0.954 -1.422; C 0.308 1.063 1.633; H 1.248 1.623 1.606; H -0.497 1.774 1.839; H 0.368 0.399 2.503; As -0.007 2.080 -1.742; H 1.183 2.996 -1.863; H -0.181 1.850 -3.220; H -1.037 3.174 -1.631"}}, {"species": "AlMe3", "name": "trimethylaluminium (TMA)", "formula": "C3H9Al", "spin": "singlet", "starts_relaxed": {"by the learned potential": 16, "by DFT, until clearly higher": 1}, "in_PBE0-D3(BJ)": {"bonds_to_the_centre": [{"ligand": "Me", "count": 3, "distances_Å": {"Al–C": 1.957}, "bond_order": 0.82, "relaxed_force_constant_N_per_m": 226, "ligand's_intrinsic_charge_e": -0.39}], "angles_degrees": {"C–Al–C": [119, 120, 121]}, "centre's_charge_e": {"intrinsic": 1.19, "Bader": 2.3}, "dipole_moment_D": 0.01, "highest_filled_level_eV": -7.54, "orbital_gap_eV": 7.11, "zero_point_energy_kJ_per_mol": 277.2, "entropy_at_298_K_J_per_mol_K": 356, "strongest_harmonic_infrared_bands_[cm⁻¹,km/mol]": [[710, 88], [755, 318], [1215, 91], [3097, 34], [3124, 45]], "atoms_Å": "Al 0.000 0.000 0.000; C -1.890 -0.506 -0.038; H -2.042 -1.444 0.507; H -2.235 -0.693 -1.060; H -2.550 0.240 0.410; C 0.627 1.535 1.042; H -0.177 2.063 1.559; H 1.144 2.259 0.404; H 1.358 1.224 1.796; C 1.309 -1.064 -0.994; H 1.976 -1.596 -0.306; H 0.851 -1.812 -1.645; H 1.955 -0.432 -1.612"}}, {"species": "AsH3", "name": "arsine", "formula": "H3As", "smiles": "[AsH3]", "spin": "singlet"}], "run_times": ["search over shapes, conformers and spins, with the learned potential OrbMol-v2, 3 runs (4 to 17 atoms): 18 to 88 s each on 4 vCPUs (AMD EPYC).", "PBE0-D3(BJ) relaxations and vibrations, in the DFT code (17 atoms): 369 s on 8 vCPUs (Intel Xeon).", "single points in four functionals, with PBE0's charges and bond orders, in the DFT code (17 atoms): 61 s on 8 vCPUs (AMD EPYC).", "PBE0-D3(BJ) relaxations and vibrations, in the DFT code, 2 runs (4 to 13 atoms): 23 to 25 s each on 4 vCPUs (AMD EPYC).", "single points in four functionals, with PBE0's charges and bond orders, in the DFT code, 2 runs (4 to 13 atoms): 11 to 45 s each on 4 vCPUs (AMD EPYC).", "CCSD(T) in a triple-zeta basis, and MP2 in a quadruple-zeta one, in the DFT code, 2 runs (13 to 17 atoms): 12 to 108 s each on 16 vCPUs (AMD EPYC).", "CCSD(T) in a triple-zeta basis, and MP2 in a quadruple-zeta one, in the DFT code (4 atoms): 5 s on 4 vCPUs (AMD EPYC).", "PBE0-D3(BJ) single points of the two unrelaxed fragments, in the DFT code (13 atoms): 5 s on 4 vCPUs (AMD EPYC)."]}